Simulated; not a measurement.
{"formula": "Bi7Ta3O18", "space_group": "P1", "property": "surface energy and band edges", "of": {"face": "(0 0 1)", "terminations": ["half a plane of O, with O at 1.56 Å beneath it as cut", "half a plane of O, with BiO3 at 1.58 Å beneath it as cut"]}, "method": {"name": "r²SCAN on a slab", "program": "dft"}, "notes": ["The cut leaves half of one plane on each side, and a face that ends in a whole plane can have very different values.", "The cut breaks 3.9 Ta–O (1.91 to 2.01 Å) bonds per nm², for the two new faces together.", "The slab's two sides differ, so its energy and stress are their means, and any pair of numbers is in the order of the terminations.", "The slab is bare and stoichiometric. A learned potential (PET-OMat) chose its cut.", "The values leave out spin–orbit coupling.", "The remaining notes are on the crystal's structure and ground state.", "With spin–orbit coupling a gap in r²SCAN is usually too narrow, so it needn't be nearer the real one than the gap without."], "caution": "Some of these results are doubtful; see the notes after them.", "structure": {"cell": {"a": 6.655, "b": 7.613, "c": 16.687, "alpha": 103.15, "beta": 94.23, "gamma": 90.06}, "sites": [["Bi", "1a", 0, 0, 0], ["Bi", "1a", 0.0025, 0.4811, 0.9764], ["Bi", "1a", 0.132, 0.0336, 0.5845], ["Bi", "1a", 0.1297, 0.5413, 0.6197], ["Bi", "1a", 0.2998, 0.9045, 0.7992], ["Bi", "1a", 0.3573, 0.3889, 0.7959], ["Bi", "1a", 0.4681, 0.7556, 0.016], ["Bi", "1a", 0.4751, 0.2534, 0.0173], ["Bi", "1a", 0.6162, 0.8046, 0.616], ["Bi", "1a", 0.6292, 0.2927, 0.5884], ["Bi", "1a", 0.669, 0.0984, 0.2009], ["Bi", "1a", 0.7206, 0.5939, 0.1897], ["Bi", "1a", 0.9013, 0.7033, 0.4116], ["Bi", "1a", 0.9587, 0.2159, 0.4048], ["Ta", "1a", 0.1915, 0.8427, 0.188], ["Ta", "1a", 0.1952, 0.341, 0.1902], ["Ta", "1a", 0.418, 0.4611, 0.4167], ["Ta", "1a", 0.4237, 0.9566, 0.4119], ["Ta", "1a", 0.828, 0.6462, 0.7936], ["Ta", "1a", 0.8334, 0.1417, 0.7908], ["O", "1a", 0.1228, 0.579, 0.7598], ["O", "1a", 0.1276, 0.1781, 0.7781], ["O", "1a", 0.1179, 0.505, 0.434], ["O", "1a", 0.1239, 0.9272, 0.4443], ["O", "1a", 0.1348, 0.5978, 0.2007], ["O", "1a", 0.1625, 0.3143, 0.0606], ["O", "1a", 0.1655, 0.739, 0.0616], ["O", "1a", 0.2421, 0.0777, 0.1605], ["O", "1a", 0.2882, 0.8222, 0.6656], ["O", "1a", 0.303, 0.9275, 0.2993], ["O", "1a", 0.3086, 0.9812, 0.9652], ["O", "1a", 0.3179, 0.3677, 0.2978], ["O", "1a", 0.316, 0.4717, 0.9347], ["O", "1a", 0.333, 0.3243, 0.6473], ["O", "1a", 0.3575, 0.2192, 0.4375], ["O", "1a", 0.4568, 0.9779, 0.5372], ["O", "1a", 0.4601, 0.563, 0.5369], ["O", "1a", 0.4711, 0.6983, 0.3952], ["O", "1a", 0.4912, 0.3664, 0.156], ["O", "1a", 0.4913, 0.7872, 0.1577], ["O", "1a", 0.5472, 0.1005, 0.8026], ["O", "1a", 0.553, 0.7032, 0.8035], ["O", "1a", 0.6449, 0.0378, 0.0725], ["O", "1a", 0.6947, 0.0068, 0.4012], ["O", "1a", 0.6992, 0.4034, 0.4058], ["O", "1a", 0.7378, 0.5294, 0.0644], ["O", "1a", 0.7766, 0.5397, 0.6687], ["O", "1a", 0.7744, 0.1382, 0.6723], ["O", "1a", 0.798, 0.41, 0.8208], ["O", "1a", 0.8812, 0.7813, 0.5385], ["O", "1a", 0.8872, 0.8817, 0.764], ["O", "1a", 0.9038, 0.1604, 0.912], ["O", "1a", 0.9113, 0.8939, 0.197], ["O", "1a", 0.9153, 0.2987, 0.2016], ["O", "1a", 0.9311, 0.7474, 0.9066], ["O", "1a", 0.9693, 0.2572, 0.533]], "relaxed_in": "r²SCAN", "starting_structure": "a measured one from the Crystallography Open Database", "slab": {"atoms": 112, "thickness_A": 32.4, "surface_cell": {"a": 6.66, "b": 7.61, "gamma": 90.1}}}, "values": {"mean_surface_energy_J_per_m2": null, "ionisation_energy_eV": null, "electron_affinity_eV": null}, "ground_state": {"method": "r²SCAN", "program": "dft", "energy_above_hull_meV_per_atom": 3, "magnetic_order": "none"}, "notes_on_the_results": {"notes": ["As cut, the slab has an electric field inside, from a polar cut or from charge that passes between its sides, and it wasn't relaxed. Another termination of this face needn't have one. Such a field tilts a slab's levels, and makes its energy depend on its thickness. So its figures are unreliable, and none is given as a value.", "The remaining notes are on the crystal's structure and ground state.", "The ground state's band edges weren't searched for again with spin–orbit coupling, so its gap with that may be too wide.", "Without spin–orbit coupling, a wide gap in r²SCAN of an oxide of Bi is typically within about 10% of the measured edge of absorption."], "on_the_method": {"known_error": "None applies, since it gives no value."}}, "run_times": {"this_property": ["The learned potential PET-OMat, first guess at the structure, which DFT may not use (56 atoms): 16 s on 4 vCPUs (Intel Xeon).", "The learned potential PET-OMat, screening and relaxations of candidate slabs, 6 runs: from 3.8 min (at most 128 atoms, 1 face) to 25 min (at most 128 atoms, 9 faces) on 16 vCPUs, summing to 53 min.", "r²SCAN single point, 32 runs: from 24 s (56 atoms, 32 k-points) to 23 min (168 atoms, 32 k-points, cell with vacuum) on 16 vCPUs, summing to 4.4 h.", "r²SCAN single point, 2 runs (56 atoms, 24 k-points): 2.2 to 3.5 min each on 4 vCPUs (Intel Xeon).", "r²SCAN relaxation in a fixed cell, 2 runs (3 k-points, cell with vacuum): 4.0 min (112 atoms, 10 steps) and 9.8 min (168 atoms, 20 steps) on 16 vCPUs (Intel Xeon).", "r²SCAN single point with band energies, 3 runs: from 19 s (56 atoms, 9 k-points, bands at 1 k-point) to 6.6 min (168 atoms, 8 k-points, bands at 17 k-points, cell with vacuum) on 16 vCPUs, summing to 7.4 min.", "HSE06 single point with band energies (56 atoms, 9 k-points, bands at 3 k-points): 2.2 min on 32 vCPUs (Intel Xeon).", "Together these used 92 vCPU-hours.", "These runs were for 11 cuts of its faces together."]}}